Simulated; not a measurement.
{"material": "amorphous SiO₂/largely crystalline HfO₂ with an oxide layer of 50% Al and 50% Sn", "family": "dipole layers between amorphous silica and largely crystalline hafnia", "design": {"dopant": "Al", "codopant": "Sn", "share": 50}, "added_cations_1e14_per_cm2": {"Al": 3.63, "Sn": 3.63}, "method": "Learned potentials made this structure. NEP89 quenched the two films, and PET-MAD relaxed them, and then, with every mass set to 25 u, melted the middle of the stack at 5000 K, held it at 3200 K for 4.5 ps, cooled it to 1400 K in 9 ps and then to 100 K, and relaxed it. r²SCAN at 500 eV (PAW, Γ point, dipole correction) then relaxed it for up to 12 steps, towards 0.12 eV/Å. Atoms tagged 0 stayed where the potentials put them, and those tagged 2 moved as one body. The undoped stacks' and crystalline oxides' values were calculated beforehand in the DFT code, with the same PAW files. A threshold shift is the vacuum step of a blank, which is the same stack with a layer of HfO₂, less this stack's.", "check_against_measurements": "This method missed its check: for six elements, differences between mean shifts were 0.32 V off, where 0.25 was allowed and predicting no change gives 0.44. That supports a large change's direction, and not its size. The other quantities are unchecked. Measured with Al alone, in other stacks: +40 mV for each 10¹⁴/cm² (Suarez-Segovia et al., IEEE Electron Device Letters), and +0.12 V for 0.56 nm of its oxide (Zheng et al., IEEE Transactions on Electron Devices, 2022). No measured shift was compared for Sn.", "limits": "There is no silicon channel, gate metal or fixed charge, and the layer was put at the interface by hand. The potentials have no explicit long-range electrostatics. PET-MAD's energies favour large dipoles more than r²SCAN's do, so it probably exaggerates differences between layers. The slab's free faces can set its gap. The melt's height is fixed by an assumed volume for each oxide, which the added thickness mostly repeats.", "note": "This is one small glass. Its step scatters from glass to glass by 0.6 to 1.2 V, depending on the layer, so only the mean of many is a prediction. A state's shares are as the DFT code divides it among the atoms, and another division would give other shares.", "zero_of_the_shifts": "The blank only adds HfO₂ to HfO₂, which should shift nothing, yet its vacuum step lies 0.26 ± 0.05 V from that of the stack with no layer, for an unknown cause. So the zero of these shifts is unsure by about that much, and those from the blank were mostly more negative than the measured ones.", "threshold_shift_of_all_cells_V": {"mean": 0.034, "standard_error": 0.079, "cells": 118, "mean_from_the_stack_with_no_layer": 0.298}, "r2SCAN": {"vacuum_step_hafnia_less_silica_eV": -0.637, "slab_gap_eV": 3.267, "highest_filled_state_shares": {"Si": 0.01, "O": 0.95, "Hf": 0.02, "Sn": 0.01, "Al": 0.0}, "lowest_empty_state_shares": {"Si": 0.04, "O": 0.57, "Hf": 0.08, "Sn": 0.3, "Al": 0.01}, "threshold_shift_V": -0.903, "largest_force_left_eV_per_angstrom": 0.081, "dopants": {"Al": {"effective_coordination_number": 3.86, "oxygen_bond_angstrom": 1.762, "share_of_its_oxygens_on_Si": 0.73, "share_of_its_oxygens_on_Hf": 0.4}, "Sn": {"effective_coordination_number": 5.41, "oxygen_bond_angstrom": 2.046, "share_of_its_oxygens_on_Si": 0.41, "share_of_its_oxygens_on_Hf": 0.59}}, "Si_O_Si_bridges": 37, "oxygens_on_one_Si": 21, "O_O_bonds": 0}, "structure_from_the_learned_potentials": {"cell_angstrom": [10.5, 10.5, 30.0], "elements": "Si O Si O O O O Si Si Si O Si Si O O O O O Si O O O Si Si O O Si O O Si Si O Si O O O O O Si O O Si O O O O O Si Si O O O O Si Si O O O O O O Si Si O O O O Si O Si O O O Hf Hf O Hf Hf O Hf Hf O O O O O O O O O Hf Hf Hf O O O O O O O Hf Hf Hf Hf O O O O Hf O O O Hf O O Hf O O O O O Hf O O O O O Hf O O O O Hf O Hf Hf Hf Hf O O O O O Hf O O Sn O O O Al O O O O O Al O O Al Sn Al O Sn O Sn", "tags": "1111100100001101100111010101011000010011100001010010110000011100101110112221112112112111112221111212111212121111121222121121221211121111121112211111111111111111111111", "positions_angstrom": [[7.543, 5.129, 9.824], [5.325, 0.436, 19.082], [3.778, 1.079, 11.219], [4.893, 10.22, 11.227], [7.524, 9.422, 11.559], [4.228, 0.771, 6.424], [3.615, 0.023, 8.779], [10.433, 5.005, 9.847], [8.544, 1.323, 6.54], [1.654, 8.799, 7.045], [7.317, 7.693, 6.522], [6.32, 3.353, 6.577], [5.788, 6.117, 11.5], [8.958, 4.46, 9.401], [10.498, 6.438, 8.966], [5.507, 7.617, 12.037], [10.249, 5.129, 11.448], [3.289, 8.769, 6.876], [4.272, 9.977, 7.394], [6.065, 8.574, 14.692], [0.409, 2.216, 15.116], [2.674, 5.498, 11.196], [1.027, 1.058, 6.256], [6.106, 2.405, 9.624], [3.034, 5.487, 8.441], [0.807, 7.435, 14.596], [7.544, 6.204, 7.164], [3.429, 7.77, 10.082], [8.376, 9.32, 8.405], [5.409, 8.79, 16.147], [9.826, 1.795, 13.936], [3.107, 3.1, 7.551], [0.102, 6.146, 7.386], [7.594, 2.522, 5.992], [7.888, 10.376, 6.125], [4.827, 3.07, 18.525], [9.104, 5.886, 6.857], [1.35, 9.315, 8.586], [3.955, 2.446, 14.038], [9.622, 0.085, 10.443], [5.063, 5.298, 12.703], [2.081, 4.222, 8.086], [1.308, 1.248, 7.861], [0.946, 4.78, 7.078], [2.177, 1.953, 5.478], [3.754, 1.33, 12.795], [8.712, 1.345, 8.185], [6.548, 0.154, 11.512], [7.343, 9.203, 7.125], [6.665, 4.953, 6.584], [5.352, 10.358, 16.315], [1.139, 9.95, 5.998], [6.965, 0.898, 9.953], [3.442, 6.15, 9.921], [8.544, 0.18, 9.309], [5.803, 9.532, 7.516], [6.145, 2.661, 8.055], [0.892, 7.412, 6.736], [7.179, 6.339, 8.743], [8.487, 2.505, 14.676], [1.12, 3.961, 9.412], [9.481, 4.28, 12.6], [2.012, 0.276, 8.973], [4.918, 3.121, 5.74], [4.685, 2.134, 10.348], [10.025, 1.533, 5.896], [2.298, 0.828, 10.532], [9.75, 6.935, 14.33], [6.722, 3.752, 10.18], [3.613, 2.255, 6.25], [5.022, 5.755, 10.117], [6.752, 1.354, 12.498], [1.995, 9.664, 22.673], [9.001, 7.992, 23.804], [0.262, 5.556, 22.195], [9.208, 4.492, 19.712], [9.049, 2.702, 21.597], [0.269, 5.212, 18.533], [9.011, 4.566, 22.701], [4.944, 7.038, 14.139], [5.564, 7.348, 19.718], [7.252, 6.748, 23.932], [3.172, 0.673, 17.68], [7.066, 1.027, 21.314], [5.5, 1.6, 23.378], [9.129, 7.64, 13.037], [7.239, 6.296, 20.36], [6.972, 8.792, 19.968], [0.246, 6.604, 20.221], [7.118, 1.643, 17.865], [3.742, 0.265, 23.211], [7.244, 0.264, 23.222], [5.499, 8.001, 23.797], [10.015, 3.291, 17.649], [3.768, 6.17, 20.208], [7.943, 4.45, 16.756], [3.896, 1.104, 21.365], [3.754, 9.187, 24.514], [3.317, 5.0, 16.724], [9.002, 1.596, 23.394], [2.3, 6.498, 16.047], [5.037, 1.52, 17.241], [3.376, 0.134, 19.579], [3.762, 5.559, 22.194], [3.939, 8.652, 19.71], [2.001, 1.6, 23.376], [8.943, 1.764, 19.656], [1.99, 7.094, 21.997], [8.187, 3.348, 18.484], [3.809, 3.649, 21.137], [0.564, 5.305, 16.44], [3.059, 6.12, 14.183], [2.051, 2.663, 21.548], [5.512, 4.573, 22.691], [3.979, 7.887, 15.983], [0.241, 0.262, 23.221], [5.492, 7.093, 21.991], [3.752, 6.746, 23.934], [1.911, 1.633, 19.802], [0.247, 9.182, 24.522], [5.608, 5.868, 18.347], [7.346, 0.255, 19.439], [7.241, 9.185, 24.522], [1.904, 4.422, 19.213], [2.011, 4.57, 22.692], [0.252, 6.742, 23.94], [7.193, 3.55, 21.051], [7.267, 5.557, 22.193], [0.307, 3.574, 21.373], [0.378, 0.506, 17.473], [5.502, 2.851, 14.296], [5.501, 9.665, 22.662], [1.75, 0.903, 16.15], [1.557, 9.503, 19.767], [3.841, 4.726, 18.557], [8.77, 7.653, 19.939], [5.493, 2.676, 21.679], [1.998, 7.996, 23.802], [10.21, 2.822, 12.719], [9.186, 9.645, 19.465], [0.083, 1.029, 21.413], [9.005, 7.089, 21.996], [8.995, 9.66, 22.676], [2.132, 7.602, 19.894], [6.294, 8.158, 17.394], [1.781, 6.946, 18.062], [9.722, 3.957, 15.773], [1.771, 9.966, 14.946], [9.841, 5.171, 13.993], [3.528, 1.918, 15.53], [7.041, 2.756, 13.532], [2.932, 3.544, 13.499], [6.042, 5.966, 15.321], [7.364, 5.983, 11.184], [3.361, 8.501, 13.075], [8.816, 6.745, 18.215], [1.725, 8.786, 13.655], [8.814, 6.952, 15.596], [9.518, 0.302, 13.569], [3.24, 5.052, 12.789], [0.188, 0.527, 19.403], [4.082, 8.533, 11.515], [7.916, 3.98, 12.627], [9.488, 9.395, 12.143], [0.893, 9.12, 12.183], [7.276, 6.419, 16.792]]}, "structure_after_r2SCAN": {"cell_angstrom": [10.5, 10.5, 30.0], "elements": "Si O Si O O O O Si Si Si O Si Si O O O O O Si O O O Si Si O O Si O O Si Si O Si O O O O O Si O O Si O O O O O Si Si O O O O Si Si O O O O O O Si Si O O O O Si O Si O O O Hf Hf O Hf Hf O Hf Hf O O O O O O O O O Hf Hf Hf O O O O O O O Hf Hf Hf Hf O O O O Hf O O O Hf O O Hf O O O O O Hf O O O O O Hf O O O O Hf O Hf Hf Hf Hf O O O O O Hf O O Sn O O O Al O O O O O Al O O Al Sn Al O Sn O Sn", "tags": "1111100100001101100111010101011000010011100001010010110000011100101110112221112112112111112221111212111212121111121222121121221211121111121112211111111111111111111111", "positions_angstrom": [[7.526, 5.146, 9.844], [5.15, 0.524, 19.055], [3.754, 1.109, 11.216], [4.862, 10.253, 11.218], [7.495, 9.466, 11.546], [4.228, 0.771, 6.424], [3.615, 0.023, 8.779], [10.426, 5.016, 9.859], [8.544, 1.323, 6.54], [1.654, 8.799, 7.045], [7.317, 7.693, 6.522], [6.32, 3.353, 6.577], [5.749, 6.18, 11.489], [8.943, 4.472, 9.433], [10.498, 6.438, 8.966], [5.467, 7.683, 12.016], [10.23, 5.18, 11.454], [3.289, 8.769, 6.876], [4.272, 9.977, 7.394], [5.922, 8.653, 14.685], [0.32, 2.321, 15.114], [2.632, 5.555, 11.163], [1.027, 1.058, 6.256], [6.092, 2.421, 9.625], [3.034, 5.487, 8.441], [0.711, 7.497, 14.576], [7.544, 6.204, 7.164], [3.406, 7.816, 10.047], [8.376, 9.32, 8.405], [5.248, 8.867, 16.134], [9.758, 1.874, 13.93], [3.107, 3.1, 7.551], [0.102, 6.146, 7.386], [7.594, 2.522, 5.992], [7.888, 10.376, 6.125], [4.615, 3.122, 18.544], [9.104, 5.886, 6.857], [1.35, 9.315, 8.586], [3.884, 2.495, 14.002], [9.61, 0.121, 10.448], [4.995, 5.371, 12.682], [2.081, 4.222, 8.086], [1.308, 1.248, 7.861], [0.946, 4.78, 7.078], [2.177, 1.953, 5.478], [3.722, 1.344, 12.789], [8.712, 1.345, 8.185], [6.511, 0.19, 11.499], [7.343, 9.203, 7.125], [6.665, 4.953, 6.584], [5.19, 10.43, 16.33], [1.139, 9.95, 5.998], [6.941, 0.915, 9.938], [3.419, 6.195, 9.9], [8.544, 0.18, 9.309], [5.803, 9.532, 7.516], [6.145, 2.661, 8.055], [0.892, 7.412, 6.736], [7.179, 6.339, 8.743], [8.403, 2.576, 14.651], [1.11, 3.968, 9.412], [9.43, 4.342, 12.594], [2.012, 0.276, 8.973], [4.918, 3.121, 5.74], [4.66, 2.158, 10.336], [10.025, 1.533, 5.896], [2.281, 0.843, 10.521], [9.657, 6.994, 14.3], [6.689, 3.777, 10.18], [3.613, 2.255, 6.25], [4.999, 5.812, 10.101], [6.706, 1.409, 12.461], [1.792, 9.774, 22.629], [8.798, 8.103, 23.759], [0.059, 5.666, 22.151], [9.018, 4.626, 19.689], [8.851, 2.804, 21.566], [0.075, 5.327, 18.51], [8.808, 4.676, 22.656], [4.835, 7.098, 14.12], [5.372, 7.454, 19.674], [7.049, 6.858, 23.887], [3.014, 0.77, 17.64], [6.888, 1.135, 21.273], [5.296, 1.71, 23.333], [9.079, 7.676, 12.975], [7.048, 6.416, 20.315], [6.783, 8.904, 19.923], [0.049, 6.737, 20.172], [6.929, 1.773, 17.83], [3.539, 0.375, 23.166], [7.04, 0.374, 23.178], [5.296, 8.111, 23.753], [9.834, 3.388, 17.651], [3.569, 6.286, 20.172], [7.812, 4.55, 16.722], [3.689, 1.22, 21.326], [3.551, 9.297, 24.469], [3.146, 5.033, 16.731], [8.799, 1.706, 23.349], [2.164, 6.544, 16.042], [4.885, 1.624, 17.21], [3.2, 0.246, 19.541], [3.559, 5.669, 22.149], [3.747, 8.762, 19.678], [1.798, 1.71, 23.331], [8.762, 1.885, 19.608], [1.787, 7.204, 21.952], [7.981, 3.472, 18.487], [3.607, 3.768, 21.086], [0.407, 5.383, 16.416], [2.961, 6.147, 14.169], [1.843, 2.769, 21.5], [5.309, 4.683, 22.646], [3.832, 7.954, 15.954], [0.038, 0.372, 23.176], [5.289, 7.203, 21.947], [3.548, 6.856, 23.89], [1.714, 1.744, 19.745], [0.044, 9.292, 24.478], [5.413, 5.929, 18.344], [7.157, 0.361, 19.406], [7.038, 9.296, 24.478], [1.694, 4.558, 19.222], [1.808, 4.68, 22.648], [0.049, 6.852, 23.896], [6.988, 3.66, 20.98], [7.064, 5.667, 22.149], [0.101, 3.676, 21.358], [0.226, 0.594, 17.413], [5.43, 2.905, 14.25], [5.297, 9.776, 22.617], [1.634, 0.969, 16.12], [1.369, 9.616, 19.727], [3.659, 4.798, 18.578], [8.582, 7.772, 19.905], [5.288, 2.787, 21.634], [1.795, 8.106, 23.758], [10.156, 2.883, 12.707], [9.003, 9.76, 19.428], [-0.109, 1.137, 21.364], [8.801, 7.2, 21.951], [8.792, 9.77, 22.632], [1.942, 7.721, 19.857], [6.13, 8.213, 17.368], [1.633, 7.056, 18.015], [9.586, 4.015, 15.774], [1.687, 10.035, 14.908], [9.747, 5.235, 13.989], [3.42, 2.004, 15.49], [6.974, 2.816, 13.494], [2.877, 3.571, 13.395], [5.921, 6.016, 15.299], [7.324, 6.028, 11.183], [3.291, 8.537, 13.039], [8.65, 6.867, 18.172], [1.664, 8.832, 13.646], [8.675, 7.053, 15.529], [9.452, 0.38, 13.56], [3.173, 5.108, 12.763], [0.004, 0.634, 19.342], [4.033, 8.574, 11.491], [7.865, 4.029, 12.593], [9.452, 9.457, 12.157], [0.849, 9.174, 12.166], [7.157, 6.519, 16.748]]}, "run_times": ["melt and quench of 2 cells with the learned potential PET-MAD, 64 runs (166 atoms): 2,218 to 4,771 s each on 4 vCPUs (AMD EPYC, Intel Xeon).", "r²SCAN relaxation, 128 runs (166 atoms): 93 to 1,556 s each on 16 vCPUs (AMD EPYC, Intel Xeon).", "HSE06 single point, 4 runs (166 atoms): 420 to 564 s each on 16 vCPUs (AMD EPYC)."]}